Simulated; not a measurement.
{"formula": "Rb6MoP4", "space_group": "P6_3mc", "property": "spin–orbit splittings at the band edges", "method": {"name": "r²SCAN with spin–orbit coupling", "program": "dft", "known_error": "In our tests on 11 semiconductors with no atom heavier than tellurium, r²SCAN's split-off energies were typically 5% under the measured ones (in Carrier and Wei, arXiv:cond-mat/0403409), while its gaps are usually too narrow, and its spin splittings have had only one test against measurement (Sakano et al., arXiv:1205.3005)."}, "notes": ["The bands, and so the gap, were made self-consistent with spin–orbit coupling, with no atom moved."], "caution": "The crystal's structure or ground state is in some doubt; see the notes after the results.", "values": {"r²SCAN_gap_without_the_coupling_eV": 0.78, "r²SCAN_gap_with_the_coupling_eV": 0.78, "valence_top_at": "Γ", "conduction_bottom_at": "K", "valence_spin_splitting_meV": 0, "valence_spin_splitting_coefficient_α_eV_Å": "under 0.05", "conduction_spin_splitting_meV": 0}, "structure": {"cell": {"a": 10.326, "c": 8.26}, "sites": [["Rb", "6c", 0.1457, 0.8543, 0], ["Rb", "6c", 0.4666, 0.5334, 0.3121], ["Mo", "2b", "1/3", "2/3", 0.7065], ["P", "2b", "1/3", "2/3", 0.9853], ["P", "6c", 0.2098, 0.7902, 0.6179]], "relaxed_in": "r²SCAN+rVV10", "starting_structure": "a calculated one from the Alexandria database"}, "ground_state": {"method": "r²SCAN+rVV10", "program": "dft", "energy_above_hull_meV_per_atom": 0, "magnetic_order": "none"}, "notes_on_the_results": {"notes": ["Without the coupling, neither edge is a threefold level that lies clear of the other bands, so no split-off energy is given.", "Spins at the valence edge: the band's two branches lie within 1 meV of each other. Near Γ they have no splitting that is linear in k, or one with a coefficient under 0.05 eV Å. The fit gives about 0.017, which is too small to be resolved here.", "Spins at the conduction edge: the band's two branches lie within 1 meV of each other. The edge is a valley away from the k-points at which time reversal makes them meet, so it has no linear coefficient.", "The remaining notes are on the crystal's structure and ground state.", "At its size, the gap in r²SCAN+rVV10 is typically 20 to 40% too narrow, by our tests, and can be under half the real one."]}, "run_times": {"this_property": ["r²SCAN single point, 2 runs (22 atoms): 20 s (3×3×3 k-mesh) and 28 s (80 k-points) on 4 vCPUs (AMD EPYC).", "r²SCAN single point with band energies, 2 runs (22 atoms, 36 k-points): 12 s (bands at 18 k-points) and 18 s (bands at 47 k-points) on 16 vCPUs (AMD EPYC).", "r²SCAN+SOC single point with band energies (22 atoms, 36 k-points, with a search for the band edges over many further k-points): 93 s on 16 vCPUs (AMD EPYC).", "Together these used 36 vCPU-minutes."]}}